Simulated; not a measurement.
{"formula": "CsOCN", "space_group": "Ima2", "property": "Bader charges", "method": {"name": "r²SCAN, with Bader's analysis of the density", "program": "our DFT code", "known_error": "In our tests on over 100 crystals, our DFT code's and VASP's mean charges of an element differed by 0.01 e in the median, and by about 0.3 e at most, in perchlorates, where our DFT code's match a calculation with all the electrons."}, "notes": ["A Bader charge is not an oxidation state: in a salt it's usually smaller, and in an alloy it also counts how the atoms share the space.", "Our own script averages the atoms' charges, and gives any maximum of the density on a bond between two like atoms of a non-metal or metalloid to those atoms.", "The remaining notes are on the crystal's structure and ground state.", "The gap in r²SCAN is typically 20 to 30% too narrow, by our tests."], "values": {"mean_charges_e": {"Cs": 0.9, "C": 1.92, "O": -1.32, "N": -1.5}, "mean_basin_volumes_Å3": {"Cs": 36.6, "C": 7.5, "O": 19.2, "N": 22.1}}, "structure": {"cell": {"a": 8.002, "b": 6.498, "c": 6.57}, "sites": [["Cs", "4a", 0, 0, 0], ["C", "4b", 0.25, -0.001, 0.4986], ["O", "4b", 0.25, 0.6318, 0.1316], ["N", "4b", 0.25, 0.1258, 0.3683]], "relaxed_in": "r²SCAN", "starting_structure": "a calculated one from the Materials Project"}, "ground_state": {"method": "r²SCAN", "program": "our DFT code", "energy_above_hull_meV_per_atom": 13, "magnetic_order": "none"}, "notes_on_the_results": {"notes": ["The remaining notes are on the crystal's structure and ground state.", "The crystal lies 13 meV per atom above another structure of this formula, one from our own calculations in space group R3c."]}, "run_times": {"this_property": ["Our DFT code, r²SCAN single point with Bader charges (8 atoms, 6×6×6 k-mesh): 16 s on 4 vCPUs (Intel Xeon)."]}}